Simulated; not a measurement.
{"series": "A free film of a compound in the phase monoclinic (P2₁/c) with (100) faces, 6 layers of cations thick, at +3% biaxial strain, bare", "what_changes": "the compound", "about": "These values are gathered from the members' own records, and the series may have further members that aren't given here. A pair of members is compared in the methods that have both. The methods disagree on it if two put it in opposite orders, each by more than any stated margin, and it's otherwise too close to tell if one is within that margin. Signs are counted likewise. A percentage is null where the mean size is within the margin. Agreement between methods doesn't show that they're right.", "quantities": [{"quantity": "the mean surface energy of its two faces, in J/m²", "methods_and_checks": ["Single points, in VASP unless another code is named, on r²SCAN+rVV10 structures that the learned potential PET-MAD searched, at 0 K with static nuclei. One-shot HSE06 is HSE06's energy and levels on r²SCAN+rVV10's orbitals, without self-consistency. r²SCAN+rVV10's bare surface energies, as means over Wulff shapes, against 17 measured on oxides, nearly all by calorimetry on powders: 28% off on average (our mark is 25%), and 7 are too large in size; the changes between them are 79% off (mark 50%), and 37 of 49 go the right way. This missed our marks. The measurements disagree too: monoclinic ZrO2 has 3.45 J/m² by its heat of solution (Radha et al., 2009), and 1.93 by that of adsorbing water (Drazin and Castro, 2015). r²SCAN+rVV10's shifts of the outer atoms, against 18 from diffraction on TiO2, Al2O3, MgO and ZnO: 64% off on average (our mark is 40%), and 12 are too large in size; 16 of 18 have the right sign. This missed our marks. A search with twice the effort, from another seed, found a lower form, by over 0.02 J/m², in 0 of 40 bare films that keep their phase. The largest gain was 0.00 J/m², or 0% of their mean surface energy. The records give the forms so found, but a film with no such start may have missed as much."], "members": [{"member": "HfO2", "r²SCAN+rVV10": 2.068, "r²SCAN": 1.842, "PBEsol": 1.697, "LDA": 1.901, "one-shot HSE06": 1.706, "HSE06": 1.702}, {"member": "ZrO2", "r²SCAN+rVV10": 1.828, "r²SCAN": 1.618, "PBEsol": 1.489, "LDA": 1.698, "one-shot HSE06": 1.513, "HSE06": 1.511}, {"member": "Hf0.5Zr0.5O2", "r²SCAN+rVV10": 1.936, "r²SCAN": 1.718, "PBEsol": 1.584, "LDA": 1.791, "one-shot HSE06": 1.601, "HSE06": 1.598}], "agreement": {"margin": 0.02, "all methods": {"on_each_member's_sign": {"agree": 3, "disagree": 0}, "on_each_pair's_order": {"agree": 3, "disagree": 0}}, "r²SCAN against r²SCAN+rVV10": {"on_each_member's_sign": {"agree": 3, "disagree": 0}, "on_each_pair's_order": {"agree": 3, "disagree": 0}, "mean_difference": -0.218, "mean_absolute_difference_as_percent_of_the_mean_size": 11.2, "mean_absolute_difference_in_changes_between_members_as_percent_of_their_mean_size": 6.7}, "PBEsol against r²SCAN+rVV10": {"on_each_member's_sign": {"agree": 3, "disagree": 0}, "on_each_pair's_order": {"agree": 3, "disagree": 0}, "mean_difference": -0.354, "mean_absolute_difference_as_percent_of_the_mean_size": 18.2, "mean_absolute_difference_in_changes_between_members_as_percent_of_their_mean_size": 13.3}, "LDA against r²SCAN+rVV10": {"on_each_member's_sign": {"agree": 3, "disagree": 0}, "on_each_pair's_order": {"agree": 3, "disagree": 0}, "mean_difference": -0.147, "mean_absolute_difference_as_percent_of_the_mean_size": 7.6, "mean_absolute_difference_in_changes_between_members_as_percent_of_their_mean_size": 15.4}, "one-shot HSE06 against r²SCAN+rVV10": {"on_each_member's_sign": {"agree": 3, "disagree": 0}, "on_each_pair's_order": {"agree": 3, "disagree": 0}, "mean_difference": -0.337, "mean_absolute_difference_as_percent_of_the_mean_size": 17.4, "mean_absolute_difference_in_changes_between_members_as_percent_of_their_mean_size": 19.6}, "HSE06 against r²SCAN+rVV10": {"on_each_member's_sign": {"agree": 3, "disagree": 0}, "on_each_pair's_order": {"agree": 3, "disagree": 0}, "mean_difference": -0.34, "mean_absolute_difference_as_percent_of_the_mean_size": 17.5, "mean_absolute_difference_in_changes_between_members_as_percent_of_their_mean_size": 20.4}}}, {"quantity": "the film's energy over the compound's usual crystal, in meV per cation", "methods_and_checks": ["Single points, in VASP unless another code is named, on r²SCAN+rVV10 structures that the learned potential PET-MAD searched, at 0 K with static nuclei. One-shot HSE06 is HSE06's energy and levels on r²SCAN+rVV10's orbitals, without self-consistency. r²SCAN+rVV10's bare surface energies, as means over Wulff shapes, against 17 measured on oxides, nearly all by calorimetry on powders: 28% off on average (our mark is 25%), and 7 are too large in size; the changes between them are 79% off (mark 50%), and 37 of 49 go the right way. This missed our marks. The measurements disagree too: monoclinic ZrO2 has 3.45 J/m² by its heat of solution (Radha et al., 2009), and 1.93 by that of adsorbing water (Drazin and Castro, 2015). r²SCAN+rVV10's shifts of the outer atoms, against 18 from diffraction on TiO2, Al2O3, MgO and ZnO: 64% off on average (our mark is 40%), and 12 are too large in size; 16 of 18 have the right sign. This missed our marks. A search with twice the effort, from another seed, found a lower form, by over 0.02 J/m², in 0 of 40 bare films that keep their phase. The largest gain was 0.00 J/m², or 0% of their mean surface energy. The records give the forms so found, but a film with no such start may have missed as much."], "members": [{"member": "HfO2", "r²SCAN+rVV10": 699.2, "r²SCAN": 619.1, "PBEsol": 580.5, "LDA": 681.7, "one-shot HSE06": 587.0, "HSE06": 585.8}, {"member": "ZrO2", "r²SCAN+rVV10": 629.6, "r²SCAN": 554.5, "PBEsol": 532.1, "LDA": 632.1, "one-shot HSE06": 541.5, "HSE06": 540.6}, {"member": "Hf0.5Zr0.5O2", "r²SCAN+rVV10": 660.7, "r²SCAN": 583.2, "PBEsol": 553.7, "LDA": 654.2, "one-shot HSE06": 561.7, "HSE06": 560.6}], "agreement": {"margin": 3.0, "all methods": {"on_each_member's_sign": {"agree": 3, "disagree": 0}, "on_each_pair's_order": {"agree": 3, "disagree": 0}}, "r²SCAN against r²SCAN+rVV10": {"on_each_member's_sign": {"agree": 3, "disagree": 0}, "on_each_pair's_order": {"agree": 3, "disagree": 0}, "mean_difference": -77.6, "mean_absolute_difference_as_percent_of_the_mean_size": 11.7, "mean_absolute_difference_in_changes_between_members_as_percent_of_their_mean_size": 7.2}, "PBEsol against r²SCAN+rVV10": {"on_each_member's_sign": {"agree": 3, "disagree": 0}, "on_each_pair's_order": {"agree": 3, "disagree": 0}, "mean_difference": -108.0, "mean_absolute_difference_as_percent_of_the_mean_size": 16.2, "mean_absolute_difference_in_changes_between_members_as_percent_of_their_mean_size": 30.5}, "LDA against r²SCAN+rVV10": {"on_each_member's_sign": {"agree": 3, "disagree": 0}, "on_each_pair's_order": {"agree": 3, "disagree": 0}, "mean_difference": -7.17, "mean_absolute_difference_as_percent_of_the_mean_size": 1.3, "mean_absolute_difference_in_changes_between_members_as_percent_of_their_mean_size": 28.7}, "one-shot HSE06 against r²SCAN+rVV10": {"on_each_member's_sign": {"agree": 3, "disagree": 0}, "on_each_pair's_order": {"agree": 3, "disagree": 0}, "mean_difference": -99.8, "mean_absolute_difference_as_percent_of_the_mean_size": 15.0, "mean_absolute_difference_in_changes_between_members_as_percent_of_their_mean_size": 34.6}, "HSE06 against r²SCAN+rVV10": {"on_each_member's_sign": {"agree": 3, "disagree": 0}, "on_each_pair's_order": {"agree": 3, "disagree": 0}, "mean_difference": -101.0, "mean_absolute_difference_as_percent_of_the_mean_size": 15.2, "mean_absolute_difference_in_changes_between_members_as_percent_of_their_mean_size": 35.1}}}, {"quantity": "the film's gap, in eV", "methods_and_checks": ["Single points, in VASP unless another code is named, on r²SCAN+rVV10 structures that the learned potential PET-MAD searched, at 0 K with static nuclei. One-shot HSE06 is HSE06's energy and levels on r²SCAN+rVV10's orbitals, without self-consistency. The crystals' ionisation energies in HSE06, one-shot or self-consistent, against 9 from photoemission on oxides and GaN: 7% off on average (our mark is 10%), and 3 are too large in size; the changes between them are 71% off (mark 50%), and 24 of 27 go the right way. This missed our marks. A search with twice the effort, from another seed, found a lower form, by over 0.02 J/m², in 0 of 40 bare films that keep their phase. The largest gain was 0.00 J/m², or 0% of their mean surface energy. The records give the forms so found, but a film with no such start may have missed as much. One-shot gaps are wider than self-consistent ones by 10% in TiO2, 32% in CeO2, and within 5% of them in our other compounds that had both."], "members": [{"member": "HfO2", "r²SCAN+rVV10": 4.1, "one-shot HSE06": 5.29, "HSE06": 5.15}, {"member": "ZrO2", "r²SCAN+rVV10": 3.87, "one-shot HSE06": 5.03, "HSE06": 4.91}, {"member": "Hf0.5Zr0.5O2", "r²SCAN+rVV10": 3.89, "one-shot HSE06": 5.07, "HSE06": 4.94}], "agreement": {"margin": 0.05, "all methods": {"on_each_member's_sign": {"agree": 3, "disagree": 0}, "on_each_pair's_order": {"agree": 2, "disagree": 0, "too_close_to_tell": 1}}, "one-shot HSE06 against r²SCAN+rVV10": {"on_each_member's_sign": {"agree": 3, "disagree": 0}, "on_each_pair's_order": {"agree": 2, "disagree": 0, "too_close_to_tell": 1}, "mean_difference": 1.18, "mean_absolute_difference_as_percent_of_the_mean_size": 29.8, "mean_absolute_difference_in_changes_between_members_as_percent_of_their_mean_size": 13.0}, "HSE06 against r²SCAN+rVV10": {"on_each_member's_sign": {"agree": 3, "disagree": 0}, "on_each_pair's_order": {"agree": 2, "disagree": 0, "too_close_to_tell": 1}, "mean_difference": 1.05, "mean_absolute_difference_as_percent_of_the_mean_size": 26.5, "mean_absolute_difference_in_changes_between_members_as_percent_of_their_mean_size": 4.3}}}, {"quantity": "the crystal's ionisation energy through the film's faces, as their mean, in eV", "methods_and_checks": ["Single points, in VASP unless another code is named, on r²SCAN+rVV10 structures that the learned potential PET-MAD searched, at 0 K with static nuclei. One-shot HSE06 is HSE06's energy and levels on r²SCAN+rVV10's orbitals, without self-consistency. The crystals' ionisation energies in HSE06, one-shot or self-consistent, against 9 from photoemission on oxides and GaN: 7% off on average (our mark is 10%), and 3 are too large in size; the changes between them are 71% off (mark 50%), and 24 of 27 go the right way. This missed our marks. A search with twice the effort, from another seed, found a lower form, by over 0.02 J/m², in 0 of 40 bare films that keep their phase. The largest gain was 0.00 J/m², or 0% of their mean surface energy. The records give the forms so found, but a film with no such start may have missed as much. One-shot gaps are wider than self-consistent ones by 10% in TiO2, 32% in CeO2, and within 5% of them in our other compounds that had both."], "members": [{"member": "HfO2", "r²SCAN+rVV10": 7.93, "one-shot HSE06": 8.65, "HSE06": 8.67}, {"member": "ZrO2", "r²SCAN+rVV10": 7.76, "one-shot HSE06": 8.49, "HSE06": 8.51}, {"member": "Hf0.5Zr0.5O2", "r²SCAN+rVV10": 7.82, "one-shot HSE06": 8.55, "HSE06": 8.56}], "agreement": {"margin": 0.05, "all methods": {"on_each_member's_sign": {"agree": 3, "disagree": 0}, "on_each_pair's_order": {"agree": 2, "disagree": 0, "too_close_to_tell": 1}}, "one-shot HSE06 against r²SCAN+rVV10": {"on_each_member's_sign": {"agree": 3, "disagree": 0}, "on_each_pair's_order": {"agree": 3, "disagree": 0}, "mean_difference": 0.727, "mean_absolute_difference_as_percent_of_the_mean_size": 9.3, "mean_absolute_difference_in_changes_between_members_as_percent_of_their_mean_size": 5.9}, "HSE06 against r²SCAN+rVV10": {"on_each_member's_sign": {"agree": 3, "disagree": 0}, "on_each_pair's_order": {"agree": 2, "disagree": 0, "too_close_to_tell": 1}, "mean_difference": 0.743, "mean_absolute_difference_as_percent_of_the_mean_size": 9.5, "mean_absolute_difference_in_changes_between_members_as_percent_of_their_mean_size": 5.9}}}, {"quantity": "the mean surface stress, in N/m", "methods_and_checks": ["Single points, in VASP unless another code is named, on r²SCAN+rVV10 structures that the learned potential PET-MAD searched, at 0 K with static nuclei. One-shot HSE06 is HSE06's energy and levels on r²SCAN+rVV10's orbitals, without self-consistency. It hasn't been checked against measurements. A search with twice the effort, from another seed, found a lower form, by over 0.02 J/m², in 0 of 40 bare films that keep their phase. The largest gain was 0.00 J/m², or 0% of their mean surface energy. The records give the forms so found, but a film with no such start may have missed as much."], "members": [{"member": "HfO2", "r²SCAN+rVV10": -0.44}, {"member": "ZrO2", "r²SCAN+rVV10": -0.39}, {"member": "Hf0.5Zr0.5O2", "r²SCAN+rVV10": -0.39}]}]}